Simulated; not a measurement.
{"title": "Co-reactant's ligand exchange, on hydroxylated α-Al₂O₃(0001), with 15.3 bridging OH per nm²: first ZrCp(NMe₂)₃ binds at O–H and loses NMe₂ as HNMe₂; and in this step H₂O replaces the grafted group's NMe₂ with OH, releasing HNMe₂", "sort": "co-reactant's ligand exchange", "process": "Steps of this sort occur in a co-reactant's half-cycle of atomic layer deposition. These molecules and this surface are one of many combinations that were calculated for comparison, and need not be a working process.", "equation": "O–Zr(C₅H₅)(NMe₂)₂* + H₂O → O–Zr(C₅H₅)(NMe₂)(OH)* + HNMe₂", "notation": "A star marks what is bound to the surface. The atoms before a grafted atom count the surface's hydrogens that its ligands have taken, and it may be bonded to more. Cp is cyclopentadienyl and NMe₂ is dimethylamido.", "surface": "hydroxylated α-Al₂O₃(0001), with 15.3 bridging OH per nm², carrying the product of O–H* + ZrCp(NMe₂)₃ → O–Zr(C₅H₅)(NMe₂)₂* + HNMe₂. Its Zr atom is bonded to one O and two OH of the face's own", "molecules": ["ZrCp(NMe₂)₃, (cyclopentadienyl)tris(dimethylamido)zirconium", "H₂O, water", "HNMe₂, dimethylamine"], "series": [{"series": "on several surfaces: first ZrCp(NMe₂)₃ binds at X–H and loses NMe₂ as HNMe₂; and in this step H₂O replaces the grafted group's NMe₂ with OH, releasing HNMe₂", "what_changes": "the surface", "here": "hydroxylated α-Al₂O₃(0001), with 15.3 bridging OH per nm²"}, {"series": "on hydroxylated α-Al₂O₃(0001), with 15.3 bridging OH per nm²: first M(C₅H₅)(NMe₂)₃ binds at O–H and loses NMe₂ as HNMe₂; and in this step H₂O replaces the grafted group's NMe₂ with OH, releasing HNMe₂", "what_changes": "the central atom M", "here": "Zr"}, {"series": "on hydroxylated α-Al₂O₃(0001), with 15.3 bridging OH per nm²: first a precursor of Zr binds at O–H and loses NMe₂ as HNMe₂; and in this step H₂O replaces the grafted group's NMe₂ with OH, releasing HNMe₂", "what_changes": "the rest of the precursor", "here": "ZrCp(NMe₂)₃"}], "method": {"slab": "The slab was cut from the bulk crystal, with 4 Al–O₃–Al layers, of which the lowest is held. Each outer Al was replaced by three H. Its back is bare and relaxed. The cell has r²SCAN+rVV10's own lattice constants. For this record DFT relaxed all but the 35 held atoms of the slab's 182 (Al₄₉ZrC₉H₃₇N₂O₈₄), in a periodic cell of 12.58 by 12.58 Å at 120° (1.37 nm²) that is 25 Å high. Any DFT that went into making the slab beforehand, as for its lattice constants, was done in our DFT code, another plane-wave PAW code.", "dft": "Plane-wave PAW DFT in VASP 6.6.1, with a cutoff of 500 eV, the Γ point alone, Gaussian smearing of 0.01 eV and a dipole correction. Each gas is one molecule in a box, at the same cutoff. The PAW datasets are VASP's Al, C_GW_new, H_GW, N_GW_new, O_GW_new and Zr_sv_GW, whose projectors are applied in real space on slabs. Structures were converged on r²SCAN+rVV10's own forces, to 0.03 eV/Å unless a doubt says otherwise, by our optimiser, in which a learned potential only chooses the next point. Each energy is then a single point from a fresh start, with its total moment held at a whole number. Where a closed shell on a slab had orbitals that polarise easily, or a narrow gap, a start with opposed moments was tried too, and a triplet if that won, if the gap was narrow or, in r²SCAN+rVV10, if one atom had filled and empty levels close together. A molecule with a small gap was tried at other total moments. Other methods began from r²SCAN+rVV10's moments, and on a slab kept an open shell's total. The lowest state is given, and that search can miss a lower one. The values in HSE06-D3(BJ), rev-vdW-DF2 and RPBE are such single points on r²SCAN+rVV10's structures, and not those methods' own minima or saddles. RPBE has no dispersion term, so can put a state that dispersion binds, as it does a large adsorbed molecule, far too high. Short launches in RPBE start each run, seed its spins, and print the charges of r²SCAN+rVV10's orbitals, which they then hold still. Their energies and forces, of which VASP can warn, aren't used.", "search": "Paths were searched with the potential PET-MAD (PET-MAD-S 1.6, learned from r²SCAN without spin), with D3(BJ) added. From 8 choices of reacting atoms it relaxed 224 poses with the bonds half made, tried to climb from 32 of them to saddles, and drove the bonds from 20 other starts, and found 35 paths, repeats included. The choices were of these sorts: at the grafted Zr, with the molecule's hydrogen going straight to the NMe₂; at the grafted Zr, with the molecule's proton passed on by an OH bonded to two Al; at the grafted Zr, with the molecule's proton passed on by an OH bonded to two Al and one Zr. A second learned potential made 169 further searches for saddles and relaxed 200 poses of the adsorbed gas. The path that is given began as the second potential's proposal. 5 of the lowest paths were then tried in DFT. The record gives one that runs downhill from the gas if there is one, and otherwise the lowest, preferring those without side reactions. Each saddle has a negative curvature in DFT, and was followed down on both sides. A lower path, or another reaction altogether, may exist. Any barrier between the gas and the path's start wasn't searched for in DFT.", "zero_point_terms": "They are harmonic, from the vibrations of 17 atoms at and around the reacting bonds, with all the others held. Each is for r²SCAN+rVV10's own states, and needn't suit a method whose value is between others. DFT's are from central differences of 0.03 Å, which soften the turning of an X–H, so that a free H₂'s or HF's reads up to about 200i cm⁻¹. "}, "known_errors": ["This sort of step missed our check against measurements. Against 4 measured apparent activation energies, of silanes with silica's OH and of water with Al–CH₃, with zero-point terms added, r²SCAN+rVV10 was off by 0.27 eV on average (31% of their mean size), and too low in 2. On the same structures the error was 0.26 eV (30%) in HSE06-D3(BJ), 0.28 eV (33%) in rev-vdW-DF2, 0.48 eV (56%) in RPBE. Of 5 differences over 0.3 eV between those cases, r²SCAN+rVV10 had the right sign in 3, and was off by 0.45 eV (55%) on average. One reference was measured in supercritical CO₂, and one is our slope through two measured rates. No barrier of a metal precursor, or on a nitride, was checked. As a rough test of energies, one molecule's ligand exchanges in r²SCAN+rVV10 released this share of a whole cycle's measured heat, which includes the film's condensation: 72% for Al₂O₃. These checks, and any counts of repeated searches, are from calculations in our DFT code, another code. On our DFT code's structures for 81 cases, VASP's barriers and energies differed from that code's by a mean 0.016 eV in r²SCAN+rVV10 (1.4% of their mean size), by 0.009 eV or less in HSE06-D3(BJ) and RPBE (under 1%), and by 0.031 eV in rev-vdW-DF2 (3%). In the 38 quickest of 64 cases that were repeated whole, r²SCAN+rVV10's values differed by a median 0.013 eV (1%). But three of those searches ended with another path or site, and had values up to fourfold, or 1.5 eV, apart.", "In 97 random steps of this kind, searched with one potential, a second search with twice the tries found a path more than 0.1 eV lower, or one with no barrier, in 16, where barriers averaged 0.9 eV. Three slower ones hadn't ended, and neither search can find a mechanism that wasn't among its routes.", "In our DFT code, a finer k-mesh moved barriers and reaction energies by under 0.01 eV on average (under 1%), and by 0.17 eV at most.", "Energies are electronic ones, extrapolated to no smearing, with no zero-point, thermal or entropy terms and no spin–orbit coupling. They hold for this slab and coverage, and the slab's size wasn't varied for this case."], "doubts": ["Some of these results are doubtful; see the notes after them."], "reacting_bonds": {"site_and_mechanism": "at the grafted Zr, with the molecule's proton passed on by an OH bonded to two Al and one Zr", "bonds_to_form": ["Zr154–O183", "H184–O121", "H141–N166"], "bonds_to_break": ["O183–H184", "O121–H141"], "bonds_free_to_break_or_stay": ["Zr154–N166"]}, "outcome": "Three saddles were found on the path. The path's largest rise is from the path's end to the products apart.", "values": [{"quantity": "barrier", "definition": "The energy of saddle 3 less that of intermediate 3. It's the path's largest rise from a minimum to a later saddle.", "eV": {"r²SCAN+rVV10": 0.35, "HSE06-D3(BJ)": 0.37, "rev-vdW-DF2": 0.35, "RPBE": 0.37}, "agreement": "The slab's 3 methods with dispersion span 0.02 eV, or 6% of r²SCAN+rVV10's value.", "zero_point_term_to_add_eV": {"r²SCAN+rVV10": -0.11}}, {"quantity": "saddle's energy from the gas", "definition": "The energy of saddle 1 less that of the reactants apart. It's negative where the saddle lies below the gas's level.", "eV": {"r²SCAN+rVV10": -0.31, "HSE06-D3(BJ)": -0.25, "rev-vdW-DF2": -0.26, "RPBE": 0.13}, "agreement": "The slab's 3 methods with dispersion agree on the sign, and span 0.06 eV, or 19% of r²SCAN+rVV10's value. RPBE, without dispersion, has the opposite sign to r²SCAN+rVV10.", "zero_point_term_to_add_eV": {"r²SCAN+rVV10": -0.02}}, {"quantity": "reverse barrier", "definition": "The energy of saddle 1 less that of the path's end. It's the largest such rise on the way back from the path's end.", "eV": {"r²SCAN+rVV10": 1.4, "HSE06-D3(BJ)": 1.4, "rev-vdW-DF2": 1.34, "RPBE": 1.68}, "agreement": "The slab's 3 methods with dispersion span 0.06 eV, or 4% of r²SCAN+rVV10's value.", "zero_point_term_to_add_eV": {"r²SCAN+rVV10": -0.15}}, {"quantity": "largest rise", "definition": "Each method's own largest rise from one state to a later one, between the reactants and the products, among the states that it calculated. In r²SCAN+rVV10 it's from the path's end to the products apart.", "eV": {"r²SCAN+rVV10": 0.82, "HSE06-D3(BJ)": 0.81, "rev-vdW-DF2": 0.77, "RPBE": 0.37}, "agreement": "The slab's 3 methods with dispersion span 0.05 eV, or 6% of r²SCAN+rVV10's value.", "zero_point_term_to_add_eV": {"r²SCAN+rVV10": -0.05}}, {"quantity": "adsorption energy", "definition": "The energy of the path's start less that of the reactants apart. It's negative where the gas binds, before it reacts. Only places near the reacting sites were searched.", "eV": {"r²SCAN+rVV10": -0.61, "HSE06-D3(BJ)": -0.56, "rev-vdW-DF2": -0.56, "RPBE": -0.19}, "agreement": "The slab's 3 methods with dispersion agree on the sign, and span 0.05 eV, or 8% of r²SCAN+rVV10's value. RPBE, without dispersion, has the same sign as r²SCAN+rVV10.", "zero_point_term_to_add_eV": {"r²SCAN+rVV10": 0.09}}, {"quantity": "reaction energy", "definition": "The energy of the products apart less that of the reactants apart. It's negative where the step releases energy. The surface after was relaxed from this path's end, and may not be in its lowest form.", "eV": {"r²SCAN+rVV10": -0.89, "HSE06-D3(BJ)": -0.83, "rev-vdW-DF2": -0.82, "RPBE": -1.51}, "agreement": "The slab's 3 methods with dispersion agree on the sign, and span 0.07 eV, or 8% of r²SCAN+rVV10's value. RPBE, without dispersion, has the same sign as r²SCAN+rVV10.", "zero_point_term_to_add_eV": {"r²SCAN+rVV10": 0.07}}, {"quantity": "reaction energy to the lowest product found", "definition": "The same equation's energy, to the lowest product of a separate search over sites and conformers, which a learned potential proposed and DFT relaxed. No path to that product was calculated. This case's series take this value. Its route or site, before it relaxed: at the grafted Zr, with the molecule's proton passed on by an OH bonded to two Al. In it O132 is bonded to H184, Al106 and Al104; O183 is bonded to H185 and Zr154; H184 is bonded to O132.", "eV": {"r²SCAN+rVV10": -1.15, "HSE06-D3(BJ)": -1.11, "rev-vdW-DF2": -1.1, "RPBE": -1.74}, "agreement": "The slab's 3 methods with dispersion agree on the sign, and span 0.05 eV, or 4% of r²SCAN+rVV10's value. RPBE, without dispersion, has the same sign as r²SCAN+rVV10."}, {"quantity": "reaction energy before anything leaves", "definition": "The energy of the path's end less that of the reactants apart.", "eV": {"r²SCAN+rVV10": -1.71, "HSE06-D3(BJ)": -1.64, "rev-vdW-DF2": -1.59, "RPBE": -1.54}, "agreement": "The slab's 3 methods with dispersion agree on the sign, and span 0.12 eV, or 7% of r²SCAN+rVV10's value. RPBE, without dispersion, has the same sign as r²SCAN+rVV10.", "zero_point_term_to_add_eV": {"r²SCAN+rVV10": 0.12}}, {"quantity": "desorption energy of what leaves", "definition": "The energy of the products apart less that of the path's end. It includes the surface's relaxation afterwards, and no barrier to it was searched for.", "eV": {"r²SCAN+rVV10": 0.82, "HSE06-D3(BJ)": 0.81, "rev-vdW-DF2": 0.77, "RPBE": 0.03}, "agreement": "The slab's 3 methods with dispersion agree on the sign, and span 0.05 eV, or 6% of r²SCAN+rVV10's value.", "zero_point_term_to_add_eV": {"r²SCAN+rVV10": -0.05}}], "rate_constants": {"about": "log₁₀ of rates in s⁻¹ over one saddle at one site, by harmonic transition-state theory. Each takes its method's energies, and r²SCAN+rVV10's quantum vibrations of the atoms that the zero-point terms cover, with those under 50 cm⁻¹ raised to that. The spread is that of the methods with dispersion. It isn't the whole error, since tunnelling, other paths, anharmonic motion and the other atoms' entropy are left out. None is given where a barrier is too low for the theory, or from a molecule that the method binds by under 3kT. They haven't been checked against measurements, and aren't rates of growth or etching.", "tables": [{"of": "From intermediate 3 over saddle 3. Another stretch of the step rises by more than this barrier, so the whole step can be slower.", "rates": [{"celsius": 100, "log10_per_second": {"r²SCAN+rVV10": 9.5, "HSE06-D3(BJ)": 9.3, "rev-vdW-DF2": 9.6, "RPBE": 9.4}, "spread_in_decades": 0.3}, {"celsius": 200, "log10_per_second": {"r²SCAN+rVV10": 10.3, "HSE06-D3(BJ)": 10.1, "rev-vdW-DF2": 10.3, "RPBE": 10.1}, "spread_in_decades": 0.2}, {"celsius": 300, "log10_per_second": {"r²SCAN+rVV10": 10.8, "HSE06-D3(BJ)": 10.6, "rev-vdW-DF2": 10.8, "RPBE": 10.6}, "spread_in_decades": 0.2}, {"celsius": 400, "log10_per_second": {"r²SCAN+rVV10": 11.1, "HSE06-D3(BJ)": 11.0, "rev-vdW-DF2": 11.2, "RPBE": 11.0}, "spread_in_decades": 0.2}]}, {"of": "Backwards from the path's end over saddle 1. The molecule can desorb instead, so this doesn't rank gases by how readily they react.", "rates": [{"celsius": 100, "log10_per_second": {"r²SCAN+rVV10": -4.7, "HSE06-D3(BJ)": -4.7, "rev-vdW-DF2": -3.9, "RPBE": null}, "spread_in_decades": 0.8}, {"celsius": 200, "log10_per_second": {"r²SCAN+rVV10": -1.1, "HSE06-D3(BJ)": -1.1, "rev-vdW-DF2": -0.5, "RPBE": null}, "spread_in_decades": 0.6}, {"celsius": 300, "log10_per_second": {"r²SCAN+rVV10": 1.3, "HSE06-D3(BJ)": 1.3, "rev-vdW-DF2": 1.8, "RPBE": null}, "spread_in_decades": 0.5}, {"celsius": 400, "log10_per_second": {"r²SCAN+rVV10": 2.9, "HSE06-D3(BJ)": 2.9, "rev-vdW-DF2": 3.4, "RPBE": null}, "spread_in_decades": 0.5}]}]}, "notes": ["Where two minima follow each other on the path, the saddle between them wasn't located. They can differ in conformation or in bonding.", "HSE06-D3(BJ)'s exact exchange is on VASP's coarser grid (PRECFOCK = Fast). "], "states": {"about": "All of these are r²SCAN+rVV10's, unless a key names another method. An atom's number is its place in the cell, and a bonded neighbour is any atom within about 1.3 times the sum of the covalent radii, which at a saddle can be a mere contact. Energies count from the surface before the step, with any arriving gas far away. An imaginary wavenumber is from DFT's curvature along a direction that the optimiser's model gave, so its size is roughly a lower limit. Stiff vibrations are the harmonic ones above 1300 cm⁻¹, of the atoms around the reacting bonds alone. A slab's gap and edges are those of the whole thin slab at its k-points, surface states and underside included, so they aren't the material's own. Where a molecule has no bound empty level, its LUMO is a state of its box. The dipole is the whole cell's, and is positive where its positive end is on top. Bader's charges are from VASP's smooth valence density, in basins that critic2 found, and in tests lay up to 0.23 e from those of our DFT code (about 6% of Si's, and 10% of H's). Bader's charges are left out where their basins were doubtful, and on a slab with covalent bonds between like atoms, where their signs can mislead. Hirshfeld's are on another scale, and are usually several times smaller. ", "in_order": [{"state": "the surface before the step", "is": "a minimum", "lengths_Å": {"H141–N166": 2.53, "O121–H141": 0.98, "Zr154–N166": 2.32}, "bonded_neighbours_Å": {"O121": "H141 0.98, Al107 1.89, Al100 1.98, Zr154 2.42", "H141": "O121 0.98", "Zr154": "O114 2.06, O128 2.29, O121 2.42, N175 2.19, N166 2.32, C158 2.57, C157 2.58, C156 2.59, C155 2.60, C159 2.60", "N166": "C165 1.46, C167 1.46, Zr154 2.32"}, "hirshfeld_charges_e": {"O121": -0.26, "H141": 0.11, "N166": -0.23}, "gap_eV": {"r²SCAN+rVV10": 3.29, "HSE06-D3(BJ)": 4.27}, "band_edges_from_the_vacuum_eV": {"r²SCAN+rVV10": {"highest_filled": -4.87, "lowest_empty": -1.58}, "HSE06-D3(BJ)": {"highest_filled": -5.42, "lowest_empty": -1.15}}, "dipole_e_Å": 0.5}, {"state": "the arriving gas", "is": "a molecule of H₂O", "lengths_Å": {"O183–H184": 0.96}, "stiff_vibrations_per_cm": [1629, 3778, 3882], "bonded_neighbours_Å": {"O183": "H184 0.96, H185 0.96", "H184": "O183 0.96"}, "bader_charges_e": {"O183": -1.25, "H184": 0.62}, "hirshfeld_charges_e": {"O183": -0.31, "H184": 0.15}, "homo_lumo_gap_eV": {"r²SCAN+rVV10": 7.19, "HSE06-D3(BJ)": 7.95}}, {"state": "the path's start", "is": "a minimum", "energy_eV": -0.61, "lengths_Å": {"Zr154–O183": 6.04, "H184–O121": 5.75, "H141–N166": 2.52, "O183–H184": 0.96, "O121–H141": 0.98, "Zr154–N166": 2.32}, "bonded_neighbours_Å": {"O121": "H141 0.98, Al107 1.89, Al100 1.97, Zr154 2.40", "H141": "O121 0.98", "Zr154": "O114 2.06, O128 2.29, O121 2.40, N175 2.19, N166 2.32, C158 2.57, C157 2.58, C156 2.59, C155 2.60, C159 2.60", "N166": "C165 1.46, C167 1.46, Zr154 2.32", "O183": "H184 0.96, H185 0.98", "H184": "O183 0.96"}, "hirshfeld_charges_e": {"O121": -0.26, "H141": 0.11, "N166": -0.23, "O183": -0.25, "H184": 0.16}, "gap_eV": {"r²SCAN+rVV10": 3.26, "HSE06-D3(BJ)": 4.24}, "dipole_e_Å": 0.57}, {"state": "saddle 1", "is": "a saddle", "energy_eV": -0.31, "lengths_Å": {"Zr154–O183": 6.14, "H184–O121": 5.91, "H141–N166": 1.37, "O183–H184": 0.96, "O121–H141": 1.16, "Zr154–N166": 2.31}, "angles_deg": {"H184–O183–Zr154": 128, "N166–Zr154–O183": 50, "O183–H184–O121": 26, "H141–O121–H184": 71, "O121–H141–N166": 149, "Zr154–N166–H141": 73}, "imaginary_wavenumber_per_cm": 822, "bonded_neighbours_Å": {"O121": "H141 1.16, Al107 1.84, Al100 1.93, Zr154 2.40", "H141": "O121 1.16, Zr154 2.32", "Zr154": "O114 1.99, O121 2.40, O128 2.41, N175 2.19, N166 2.31, H141 2.32, C155 2.57, C159 2.59, C156 2.59, C158 2.59, C157 2.61", "N166": "C165 1.45, C167 1.46, Zr154 2.31", "O183": "H184 0.96, H185 0.98", "H184": "O183 0.96"}, "hirshfeld_charges_e": {"O121": -0.31, "H141": 0.07, "N166": -0.2, "O183": -0.26, "H184": 0.16}, "gap_eV": {"r²SCAN+rVV10": 3.36, "HSE06-D3(BJ)": 4.23}, "dipole_e_Å": 0.68}, {"state": "intermediate 1", "is": "a minimum", "energy_eV": -1.04, "lengths_Å": {"Zr154–O183": 5.89, "H184–O121": 5.82, "H141–N166": 1.03, "O183–H184": 0.96, "O121–H141": 2.35, "Zr154–N166": 2.5}, "bonded_neighbours_Å": {"O121": "Al107 1.82, Al100 1.93, Zr154 2.15", "H141": "N166 1.03", "Zr154": "O114 1.98, O121 2.15, O128 2.35, N175 2.24, N166 2.50, C158 2.60, C159 2.60, C155 2.61, C157 2.64, C156 2.64", "N166": "H141 1.03, C165 1.47, C167 1.47, Zr154 2.50", "O183": "H184 0.96, H185 0.98", "H184": "O183 0.96"}, "hirshfeld_charges_e": {"O121": -0.41, "H141": 0.07, "N166": -0.14, "O183": -0.26, "H184": 0.16}, "gap_eV": {"r²SCAN+rVV10": 3.16, "HSE06-D3(BJ)": 3.95}, "dipole_e_Å": 0.75}, {"state": "intermediate 2", "is": "a minimum", "energy_eV": -1.04, "lengths_Å": {"Zr154–O183": 4.9, "H184–O121": 4.85, "H141–N166": 1.02, "O183–H184": 0.96, "O121–H141": 5.82, "Zr154–N166": 5.89}}, {"state": "saddle 2", "is": "a saddle", "energy_eV": -0.74, "lengths_Å": {"Zr154–O183": 3.51, "H184–O121": 2.02, "H141–N166": 1.02, "O183–H184": 0.98, "O121–H141": 5.97, "Zr154–N166": 6.09}, "angles_deg": {"H184–O183–Zr154": 36, "N166–Zr154–O183": 32, "O183–H184–O121": 176, "H141–O121–H184": 46, "O121–H141–N166": 66, "Zr154–N166–H141": 107}, "bonded_neighbours_Å": {"O121": "Al107 1.84, Al100 1.98, Zr154 2.10", "H141": "N166 1.02", "Zr154": "O114 1.93, O121 2.10, O128 2.30, N175 2.18, C158 2.56, C159 2.58, C157 2.59, C155 2.59, C156 2.61", "N166": "H141 1.02, C165 1.46, C167 1.46", "O183": "H185 0.97, H184 0.98", "H184": "O183 0.98"}, "hirshfeld_charges_e": {"O121": -0.39, "H141": 0.1, "N166": -0.11, "O183": -0.28, "H184": 0.1}, "gap_eV": {"r²SCAN+rVV10": 3.12, "HSE06-D3(BJ)": 4.1}, "dipole_e_Å": 0.44}, {"state": "intermediate 3", "is": "a minimum", "energy_eV": -1.41, "lengths_Å": {"Zr154–O183": 2.3, "H184–O121": 2.3, "H141–N166": 1.02, "O183–H184": 0.99, "O121–H141": 5.4, "Zr154–N166": 4.91}, "bonded_neighbours_Å": {"O121": "Al107 1.82, Al100 1.93, Zr154 2.13", "H141": "N166 1.02", "Zr154": "O114 1.98, O121 2.13, O183 2.30, O128 2.34, N175 2.22, C158 2.59, C159 2.60, C156 2.61, C155 2.61, C157 2.61", "N166": "H141 1.02, C165 1.46, C167 1.46", "O183": "H184 0.99, H185 0.99, Zr154 2.30", "H184": "O183 0.99"}, "hirshfeld_charges_e": {"O121": -0.41, "H141": 0.1, "N166": -0.12, "O183": -0.25, "H184": 0.11}, "gap_eV": {"r²SCAN+rVV10": 3.25, "HSE06-D3(BJ)": 4.1}, "dipole_e_Å": 0.62}, {"state": "intermediate 4", "is": "a minimum", "energy_eV": -1.35, "lengths_Å": {"Zr154–O183": 2.27, "H184–O121": 2.34, "H141–N166": 1.02, "O183–H184": 0.99, "O121–H141": 5.75, "Zr154–N166": 4.76}}, {"state": "saddle 3", "is": "a saddle", "energy_eV": -1.06, "lengths_Å": {"Zr154–O183": 2.2, "H184–O121": 1.28, "H141–N166": 1.02, "O183–H184": 1.16, "O121–H141": 5.38, "Zr154–N166": 4.79}, "angles_deg": {"H184–O183–Zr154": 77, "N166–Zr154–O183": 27, "O183–H184–O121": 149, "H141–O121–H184": 27, "O121–H141–N166": 60, "Zr154–N166–H141": 103}, "imaginary_wavenumber_per_cm": 676, "bonded_neighbours_Å": {"O121": "Al107 1.83, Al100 1.93, Zr154 2.33", "H141": "N166 1.02", "Zr154": "O114 1.98, O183 2.20, O121 2.33, O128 2.36, N175 2.17, H184 2.25, C158 2.57, C159 2.58, C155 2.58, C156 2.61, C157 2.61", "N166": "H141 1.02, C165 1.46, C167 1.47", "O183": "H185 0.97, H184 1.16, Zr154 2.20", "H184": "O183 1.16, Zr154 2.25"}, "hirshfeld_charges_e": {"O121": -0.34, "H141": 0.12, "N166": -0.11, "O183": -0.3, "H184": 0.08}, "gap_eV": {"r²SCAN+rVV10": 3.46, "HSE06-D3(BJ)": 4.33}, "dipole_e_Å": 0.72}, {"state": "the path's end", "is": "a minimum", "energy_eV": -1.71, "lengths_Å": {"Zr154–O183": 1.99, "H184–O121": 0.97, "H141–N166": 1.02, "O183–H184": 2.67, "O121–H141": 5.27, "Zr154–N166": 4.81}, "bonded_neighbours_Å": {"O121": "H184 0.97, Al107 1.88, Al100 1.99, Zr154 2.43", "H141": "N166 1.02", "Zr154": "O183 1.99, O114 2.07, O128 2.41, O121 2.43, N175 2.18, C158 2.59, C156 2.60, C155 2.60, C159 2.60, C157 2.62", "N166": "H141 1.02, C167 1.46, C165 1.46", "O183": "H185 0.96, Zr154 1.99", "H184": "O121 0.97"}, "hirshfeld_charges_e": {"O121": -0.26, "H141": 0.1, "N166": -0.11, "O183": -0.4, "H184": 0.12}, "gap_eV": {"r²SCAN+rVV10": 3.77, "HSE06-D3(BJ)": 4.34}, "dipole_e_Å": 0.37}, {"state": "the surface after the step", "is": "a minimum", "lengths_Å": {"Zr154–O183": 2.03, "H184–O121": 0.97, "O183–H184": 2.67}, "stiff_vibrations_per_cm": [3580, 3807], "bonded_neighbours_Å": {"O121": "H184 0.97, Al107 1.89, Al100 1.98, Zr154 2.42", "Zr154": "O183 2.03, O114 2.07, O128 2.40, O121 2.42, N175 2.18, C158 2.57, C156 2.58, C159 2.59, C157 2.59, C155 2.59", "O183": "H185 0.96, Zr154 2.03", "H184": "O121 0.97"}, "hirshfeld_charges_e": {"O121": -0.26, "O183": -0.41, "H184": 0.12}, "gap_eV": {"r²SCAN+rVV10": 3.69, "HSE06-D3(BJ)": 4.43}, "band_edges_from_the_vacuum_eV": {"r²SCAN+rVV10": {"highest_filled": -4.97, "lowest_empty": -1.28}, "HSE06-D3(BJ)": {"highest_filled": -5.54, "lowest_empty": -1.11}}, "dipole_e_Å": 0.21}, {"state": "the leaving gas", "is": "a molecule of C₂H₇N", "lengths_Å": {"H141–N166": 1.01}, "bonded_neighbours_Å": {"H141": "N166 1.01"}, "bader_charges_e": {"H141": 0.4, "N166": -1.14}, "hirshfeld_charges_e": {"H141": 0.1, "N166": -0.17}, "homo_lumo_gap_eV": {"r²SCAN+rVV10": 5.13, "HSE06-D3(BJ)": 5.61}}]}, "structures": {"about": "Positions in Å of the reacting groups and the atoms that hold them, with the vacuum along +z. The slab is periodic in its plane, so two bonded atoms may be printed a cell apart. The minima and saddles are r²SCAN+rVV10's.", "the path's start": "Al100 1.80 5.25 11.31; Al107 -0.89 4.67 11.72; O121 0.71 4.31 12.66; H141 1.08 3.40 12.61; Zr154 1.95 5.45 14.38; C165 3.04 2.72 15.86; N166 2.03 3.20 14.93; C167 0.80 2.50 15.26; H168 2.87 3.05 16.91; H169 3.06 1.62 15.88; H170 4.05 3.04 15.58; H171 0.89 1.42 15.07; H172 0.52 2.59 16.33; H173 -0.04 2.86 14.67; O183 -3.40 2.69 14.92; H184 -3.79 2.59 15.79; H185 -4.14 2.85 14.29", "saddle 1": "Al100 1.78 5.22 11.38; Al107 -0.87 4.67 11.77; O121 0.68 4.36 12.71; H141 1.05 3.64 13.54; Zr154 1.79 5.67 14.39; C165 2.51 2.70 15.37; N166 1.39 3.45 14.86; C167 0.18 2.88 15.45; H168 2.71 2.90 16.44; H169 2.34 1.61 15.30; H170 3.43 2.93 14.82; H171 0.07 1.83 15.17; H172 0.17 2.94 16.55; H173 -0.71 3.40 15.09; O183 -3.51 2.62 14.96; H184 -3.98 2.39 15.76; H185 -4.19 2.81 14.28", "saddle 2": "Al100 1.78 5.20 11.32; Al107 -0.84 4.68 11.79; O121 0.69 4.36 12.75; H141 3.28 -0.72 14.51; Zr154 1.71 5.53 14.17; C165 2.95 0.56 16.06; N166 2.50 -0.43 15.10; C167 1.87 -1.59 15.72; H168 2.09 1.06 16.51; H169 3.57 0.12 16.86; H170 3.55 1.32 15.55; H171 2.53 -2.10 16.44; H172 0.98 -1.27 16.26; H173 1.56 -2.30 14.95; O183 0.27 2.44 15.01; H184 0.37 3.09 14.29; H185 0.06 1.65 14.49", "saddle 3": "Al100 1.78 5.21 11.36; Al107 -0.86 4.68 11.76; O121 0.68 4.35 12.69; H141 4.22 1.19 15.23; Zr154 1.78 5.59 14.32; C165 3.13 1.81 16.84; N166 3.25 1.19 15.52; C167 2.80 -0.20 15.57; H168 2.08 1.86 17.11; H169 3.67 1.25 17.62; H170 3.51 2.83 16.81; H171 3.24 -0.76 16.41; H172 1.71 -0.23 15.69; H173 3.08 -0.71 14.64; O183 1.44 3.46 14.73; H184 1.03 3.58 13.65; H185 2.08 2.74 14.79", "the path's end": "Al100 1.81 5.26 11.34; Al107 -0.89 4.67 11.73; O121 0.69 4.34 12.70; H141 3.48 0.26 14.53; Zr154 1.86 5.60 14.42; C165 4.50 1.42 15.84; N166 3.27 1.05 15.14; C167 2.18 0.74 16.06; H168 4.36 2.39 16.32; H169 4.78 0.69 16.60; H170 5.32 1.50 15.12; H171 2.43 -0.07 16.76; H172 1.95 1.64 16.64; H173 1.28 0.47 15.51; O183 2.22 3.79 15.17; H184 1.06 3.44 12.79; H185 2.64 3.00 14.81"}, "notes_on_the_results": {"doubts": ["One of the potential's lowest adsorbed complexes reacted as DFT relaxed it, by this step or another, so there may be a way with no barrier, or a deeper well before the saddle.", "The barrier counts from intermediate 3, in which a bond has already changed, and which lies 0.80 eV below the whole adsorbed gas."]}, "run_times": ["search for the lowest product with the learned potential PET-MAD and D3(BJ), 2 runs (185 to 192 atoms): 531 to 1,007 s each on 16 vCPUs (AMD EPYC).", "first guesses at the step's saddles with the learned potential PET-MAD and D3(BJ), 2 runs (185 to 192 atoms): 969 to 1,523 s each on 16 vCPUs (AMD EPYC).", "relaxations with a learned potential, and not DFT, 3 runs (175 to 185 atoms): 47 to 87 s each on one shared H100.", "checks of the proposed structures with the learned potential PET-MAD and D3(BJ), 3 runs (185 to 192 atoms): 105 to 858 s each on 8 vCPUs (AMD EPYC, Intel Xeon).", "r²SCAN+rVV10 relaxation in VASP, with the learned potential PET-MAD choosing the steps, 17 runs (154 to 185 atoms): 496 to 1,733 s each on 32 vCPUs (AMD EPYC).", "r²SCAN+rVV10 single point in VASP, after a rough start in RPBE, 26 runs (154 to 185 atoms): 377 to 1,642 s each on 32 vCPUs (AMD EPYC, Intel Xeon).", "r²SCAN+rVV10 relaxation of a molecule in VASP, with the learned potential PET-MAD choosing the steps, 4 runs (3 to 38 atoms): 92 to 7,371 s each on 8 vCPUs (AMD EPYC, Intel Xeon).", "r²SCAN+rVV10 single point of a molecule in VASP, after a rough start in RPBE, 4 runs (3 to 38 atoms): 86 to 774 s each on 8 vCPUs (AMD EPYC, Intel Xeon).", "relaxations with the learned potential PET-MAD and D3(BJ), 2 runs (175 to 182 atoms): 248 to 591 s each on 16 vCPUs (AMD EPYC).", "search for the step's paths with the learned potential PET-MAD and D3(BJ) (185 atoms): 10,408 s on 16 vCPUs (AMD EPYC).", "searches for saddles and their ends with a learned potential, and not DFT, 3 runs (185 atoms): 52 to 731 s each on one shared H100.", "turning groups about their bonds, with no energies: 4 s on 4 vCPUs (AMD EPYC).", "r²SCAN+rVV10 search for saddles and their ends in VASP, with the learned potential PET-MAD choosing the steps (185 atoms): 15,552 s on 32 vCPUs (Intel Xeon).", "rev-vdW-DF2 single point in VASP, after a rough start in RPBE, 10 runs (175 to 185 atoms): 733 to 1,595 s each on 16 vCPUs (AMD EPYC, Intel Xeon).", "RPBE single point in VASP, after a rough start in RPBE, 10 runs (175 to 185 atoms): 266 to 813 s each on 16 vCPUs (AMD EPYC, Intel Xeon).", "HSE06-D3(BJ) single point in VASP, after a rough start in RPBE, 10 runs (175 to 185 atoms): 930 to 4,223 s each on 32 vCPUs (AMD EPYC, Intel Xeon).", "rev-vdW-DF2 single point of a molecule in VASP, after a rough start in RPBE, 2 runs (3 to 10 atoms): 31 to 44 s each on 8 vCPUs (AMD EPYC, Intel Xeon).", "RPBE single point of a molecule in VASP, after a rough start in RPBE, 2 runs (3 to 10 atoms): 17 to 24 s each on 8 vCPUs (AMD EPYC, Intel Xeon).", "HSE06-D3(BJ) single point of a molecule in VASP, after a rough start in RPBE, 2 runs (3 to 10 atoms): 25 to 53 s each on 8 vCPUs (AMD EPYC).", "r²SCAN+rVV10 force constants by finite differences in VASP, 9 runs (175 to 185 atoms): 4,907 to 22,334 s each on 32 vCPUs (AMD EPYC, Intel Xeon).", "r²SCAN+rVV10 force constants by finite differences in VASP, 2 runs (3 to 10 atoms): 363 to 2,309 s each on 8 vCPUs (AMD EPYC)."]}